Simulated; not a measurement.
{"formula": "BaS2O7", "space_group": "P-1", "property": "point defect", "of": {"defect": "O vacancy", "site_is_one_of": [["O", "2i", 0.0018, 0.8039, 0.18], ["O", "2i", 0.195, 0.2939, 0.6408], ["O", "2i", -0.1075, 0.7036, 0.7744], ["O", "2i", 0.1736, 0.5161, 0.8345], ["O", "2i", 0.2658, 0.6976, 0.3536], ["O", "2i", 0.2116, 0.6646, 0.6448], ["O", "2i", 0.3993, 0.8399, 0.8903]]}, "method": {"name": "r²SCAN supercell at one k-point, searched from several starting structures in PBEsol, corrected for its size, and set against HSE06's band edges", "program": "VASP 6.6.1, with our DFT code for the band edges and the permittivity, and pydefect 0.10.1 for the correction", "known_error": "Seven anion vacancies' levels were 0.6 eV from measured ones on average; formation energies were 0.5 eV off for Schottky and Frenkel pairs, nearly all in halides, and a like calculation of neutral oxygen vacancies was 0.8 eV off."}, "notes": ["Only the nearest neighbours are listed, so longer bonds may be left out.", "The remaining notes are on the crystal's structure and ground state.", "The gap in r²SCAN is typically 20 to 30% too narrow, by our tests."], "caution": "Some of these results are doubtful; see the notes after them.", "values": {"stable_charges": null, "transition_levels": null, "formation_energy_with_fermi_level_at_valence_band_top_eV": null, "formation_energy_with_fermi_level_in_mid_gap_eV": null}, "structure": {"cell": {"a": 5.202, "b": 8.038, "c": 10.257, "alpha": 99.65, "beta": 103.44, "gamma": 108.95}, "sites": [["Ba", "1a", 0, 0, 0], ["Ba", "1h", 0.5, 0.5, 0.5], ["S", "2i", -0.007, 0.6942, 0.2783], ["S", "2i", 0.1703, 0.6917, 0.7803], ["O", "2i", 0.0018, 0.8039, 0.18], ["O", "2i", 0.195, 0.2939, 0.6408], ["O", "2i", -0.1075, 0.7036, 0.7744], ["O", "2i", 0.1736, 0.5161, 0.8345], ["O", "2i", 0.2658, 0.6976, 0.3536], ["O", "2i", 0.2116, 0.6646, 0.6448], ["O", "2i", 0.3993, 0.8399, 0.8903]], "relaxed_in": "r²SCAN", "starting_structure": "a guess, made by putting other elements into another crystal's structure, and relaxing or resizing it with learned potentials"}, "ground_state": {"method": "r²SCAN", "program": "our DFT code", "energy_above_hull_meV_per_atom": 14, "magnetic_order": "none"}, "notes_on_the_results": {"notes": ["Charges from +2 to −2 were calculated, in a supercell of 60 atoms whose images lie 10.8 Å apart. There, at one mean-value k-point, away from Γ, VASP relaxed ten defect structures with PBEsol, and then, with r²SCAN, the best at each charge that the defect held. A relaxation stops, often at its first step in the second functional, once it is predicted to gain under 4 meV more in the first or 8 meV in the second, and that gain is counted. One that runs out of steps may have up to 50 meV left. The size correction (after Kumagai and Oba) uses a static permittivity of 4.4 to 7.7 by axis. Of the seven sites that O has, only three were calculated.", "The band edges are HSE06's, by our DFT code, 7.0 eV apart. Aligned by the mean electrostatic potential, HSE06's valence-band top lies 0.87 eV below r²SCAN's, and its conduction-band bottom 0.26 eV above r²SCAN's, whose gap is 5.89 eV with the supercell's settings. Unless it is said below, a deep level stays put while those edges move, so its depth changes by that edge's shift.", "The defect's levels aren't settled, since at a charge of +2 a run didn't finish or didn't settle, and at a charge of −2 the whole cell rearranged. Started from the same rearrangement, the perfect supercell gains nothing that matters in PBEsol, so the rearrangement is the defect's own, and reaches too far for this cell.", "The study goes on without counting those runs of the defect, so none of the numbers below is settled. That leaves no calculated state at a charge of +2 and −2, though one there may be stable. It may lie far lower, so any formation energy below may be far too high, and any charge beyond those that were calculated is a guess. As the Fermi level rises through the gap, the defect's charge goes from +1 to 0, then −1. (+1/0) lies 0.97 eV above the valence-band top and 6.06 eV below the conduction-band bottom. (0/−1) lies 4.23 eV above the valence-band top and 2.79 eV below the conduction-band bottom.", "At a charge of +1, with one unpaired electron and 84% of the atoms' spin on one S and two O, its nearest S (at first 1.45 Å away) moves about 0.05 Å outwards. At a charge of 0, its nearest S (at first 1.45 Å away) moves about 0.15 Å inwards. At a charge of −1, with one unpaired electron and 98% of the atoms' spin on one S and two O, one S atom nearby moves 1.7 Å, and then has 2 O at 1.50 Å.", "Formation energy, not settled: 0.95 eV with the Fermi level in mid-gap (−0.02 eV at the valence-band top and −1.84 eV at the conduction-band bottom), under the conditions of growth that favour the defect most, with a chemical potential, counted from the element at 0 K, of −1.59 eV for O, in equilibrium with elemental S, solid BaS₄O₁₃ from the Materials Project and solid BaSO₄ from the Materials Project. Under the conditions that favour it least, it costs 0.49 eV more. Where the energy is below zero, the defect would form until it had moved the Fermi level. These energies put the crystal 14 meV per atom above its competing phases of other formulas, which is within the functional's error, so it is taken as level with them, which narrows the chemical potentials' range or fixes them.", "At a charge of −1 the defect can capture a hole from the valence-band top, which frees 4.23 eV. Its luminescence isn't settled, since its levels aren't, so these numbers are only for information. The atoms then move, by 10.8 amu^½ Å in mass-weighted distance, and give 1.55 eV to phonons, so the emission peaks at 2.68 eV. Of that relaxation, 0.55 eV is the correction for the cell's size, mostly for the ions' polarisation beyond it. The motion and its forces are only those within the cell. By the forces that set off that motion, the phonons' mean energy is 76 meV, and so the Huang–Rhys factor is 20. That makes the band 0.81 eV wide at half its height in the cold, and 0.85 eV at 300 K. The two states' parabolas cross 1.2 eV up, which is the classical barrier to capture without light. Any error in HSE06's gap passes into these energies.", "At a charge of −2 at least one starting structure didn't settle, or rearranged the whole cell, and is left out. It didn't settle on every site, so a lower one may have been missed.", "These further numbers aren't settled. A state at a charge of −2 isn't counted, since the whole cell rearranged. If it is counted, then by r²SCAN's own states, at +1, 0, −1 and −2, (−1/−2) lies 1.74 eV below the conduction-band bottom.", "The remaining notes are on the crystal's structure and ground state.", "The crystal's relaxation moved far from the starting structure."]}, "run_times": {"this_property": ["Our DFT code, r²SCAN single point (20 atoms, 30 k-points): 9 s on 4 vCPUs (AMD EPYC).", "Our DFT code, HSE06 single point with band energies (20 atoms, 18 k-points, bands at 3 k-points): 2.8 min on 16 vCPUs (Intel Xeon).", "Our DFT code, r²SCAN single point with band energies (20 atoms, 64 k-points, bands at 4 k-points): 19 s on 16 vCPUs (Intel Xeon).", "Our DFT code, r²SCAN DFPT Γ-point phonons, permittivity and Born charges with their ground state (20 atoms, 30 k-points, further k-points of its own for the field's response): 65 s on 16 vCPUs (AMD EPYC).", "pydefect, finite-size charge corrections, 14 runs: 2 to 3 s each on 4 vCPUs, summing to 34 s.", "Its runs, timed or not, include those on the perfect crystal, and any on an element, but not those behind its hull of competing phases."]}}